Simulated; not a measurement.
{"title": "Diffusion of Ni through ZrN, by Zr vacancies", "series": ["Guests in ZrN, on the Zr site", "Ni in conducting nitrides, on a metal's site"], "method": "Plane-wave PAW DFT in our DFT code, in a neutral periodic cell of the ideal crystal, of fixed size, at 0 K, with no zero-point energy or spin–orbit coupling. The learned potential PET-OMat-S 1.0 proposed starting structures, and gives none of the values. r²SCAN relaxed them with quicker settings: a 2×2×2 k-mesh, a smearing of 0.2 eV, coarser grids, larger cores for a host's late metals, and plane waves that fade out around 390 eV. r²SCAN's energies are single points at those structures, on a 6×6×6 mesh (interpolated from a coarser one) with that cutoff at 510 eV and a search for lower electronic and magnetic states, and are extrapolated from a smearing of 0.1 eV to none. PBEsol, RPBE and optB86b-vdW gave single points on the coarse mesh, with spin only where r²SCAN has moments and with those structures stretched to each one's own lattice, and take r²SCAN's correction for the mesh. HSE06 did likewise at r²SCAN's lattice, for r²SCAN's lowest form and highest saddle alone, though a hybrid on so coarse a mesh is unreliable in a conductor.", "search": "The potential found 8 forms and tried 83 paths between them. r²SCAN then made 10 relaxations, screened the saddles that could matter by single points, and made 11 climbing-image elastic bands, from bent starts. No saddle's vibrations were calculated. The search allows one vacancy, within 5.9 Å of the guest, and at most one host atom on a wrong site, so it leaves out clusters of vacancies. This is diffusion through the perfect lattice, while in a real film grain boundaries are often much faster.", "definitions": "The migration barrier is the highest saddle of the lowest path found on which the guest can travel without end, over the defect's lowest form. The pair has to travel as a whole, so the vacancy must also get round the guest, or leave it and come back. A binding energy is positive where the two attract. The activation energies are the highest saddle over the lone guest on its site, with and without the cost of making the vacancy, and hold at low temperature while few guests are paired. But where a vacancy costs less than the binding energy, most guests on these sites are paired in equilibrium, so the one with equilibrium vacancies counts from the pair, and equals the migration barrier. Clusters aren't allowed for. A guest that prefers another sort of site has to pay that difference too. A removed host atom goes to a reservoir at either of two limits. Each is where the host meets that pure element (hexagonal close-packed Zr; N₂ gas) or, if that comes first, where the other element's vacancies cost nothing. Each method has its own limits, which are named as in r²SCAN. These are outer bounds, which ignore antisites, the host's other compounds and any that the guest would form. A relaxation volume is by how much the defect would swell a free crystal, and directions are on the conventional cell's three axes.", "known_errors": "Against measurements, the main method's activation energies with equilibrium vacancies, taken at a pure element's chemical potential or midway between the two and not at these records' narrower limits, were 51% off on average (2.25 eV, and at worst 101% too high, for Mo in MoSi₂) for 10 cases in TiC, ZrC, NbC, NiAl, MoSi₂, TiSi₂, CoSi₂ and TiN, and 9 were too high. That misses our mark for the values. The other functionals erred alike. The cell's size and the search's limits explain a part. The rest, which wasn't tested, is probably that real samples are off stoichiometry, and diffuse by clusters of defects or along boundaries. So diffusion in a real film may be many decades faster. The barrier wasn't checked apart from the other terms. In tests, a final mesh 1.6 times as dense moved 9 barriers by 0.01 eV on average (0.4% of their size, and 0.03 eV at most), and 21 vacancies' formation energies by 0.03 eV on average (1.4% of their size, and 0.13 eV at most). Cells of twice the size moved 14 barriers by 0.09 eV on average (3.0% of their size, and 0.39 eV at most), and 12 vacancies' formation energies by 0.07 eV on average (2.3% of their size, and 0.29 eV at most). VASP in our DFT code's place moved 7 barriers by 0.01 eV on average (0.3% of their size, and 0.02 eV at most), and 4 vacancies' formation energies by 0.01 eV on average (0.3% of their size, and 0.02 eV at most). The search can miss a lower path or form. Of 53 routes that a test searched again, twice as hard and with other potentials, 4 ended with a saddle or a resting form over 0.1 eV lower, and 2 with one that much higher, by up to 23% of the barrier. Binding energies are less sure in proportion. The denser mesh moved 7 of them by 0.03 eV on average (9% of their size, and 0.06 eV at most), and the larger cells moved 10 by 0.04 eV (10%, and 0.14 eV at most).", "host": {"name": "ZrN", "structure": "rock salt", "space_group": "Fm-3m (225)", "r²SCAN lattice constants, Å": [4.586, 4.586, 4.586], "r²SCAN bulk modulus, GPa": 262, "supercell": "128 sites, at least 12.97 Å from their images", "formation energy, eV per atom": {"r²SCAN": -1.94, "PBEsol": -1.94, "RPBE": -1.54, "optB86b-vdW": -1.95}, "r²SCAN mean Bader charges, e": {"Zr": 1.98, "N": -1.98}, "r²SCAN chemical potentials, in eV from the pure elements'": {"Zr-rich (where N vacancies cost nothing)": {"Zr": -0.4, "N": -3.48}, "N-rich (where Zr vacancies cost nothing)": {"Zr": -2.62, "N": -1.26}}}, "values": {"migration barrier, eV": {"r²SCAN": 2.63, "PBEsol": 2.71, "RPBE": 2.43, "optB86b-vdW": 2.66, "HSE06": 2.67}, "vacancy's formation energy, eV": {"against pure Zr": {"r²SCAN": 2.62, "PBEsol": 3.44, "RPBE": 2.42, "optB86b-vdW": 3.21}, "Zr-rich (where N vacancies cost nothing)": {"r²SCAN": 2.22, "PBEsol": 2.97, "RPBE": 1.97, "optB86b-vdW": 2.82}, "N-rich (where Zr vacancies cost nothing)": {"r²SCAN": 0.0, "PBEsol": 0.0, "RPBE": 0.0, "optB86b-vdW": 0.0}}, "activation energy with equilibrium vacancies, eV": {"Zr-rich (where N vacancies cost nothing)": {"r²SCAN": 4.84, "PBEsol": 5.66, "RPBE": 4.38, "optB86b-vdW": 5.45}, "N-rich (where Zr vacancies cost nothing)": {"r²SCAN": 2.63, "PBEsol": 2.71, "RPBE": 2.43, "optB86b-vdW": 2.66}}, "binding energy of the lowest pair, eV": {"r²SCAN": 0.01, "PBEsol": 0.02, "RPBE": 0.02, "optB86b-vdW": 0.02}, "activation energy at a fixed concentration of vacancies, eV": {"r²SCAN": 2.62, "PBEsol": 2.68, "RPBE": 2.41, "optB86b-vdW": 2.63}, "the path's highest hop that moves the guest": {"in which": "an atom of Zr moves 1.73 Å and the guest moves 1.04 Å", "its top over the lowest pair, eV": {"r²SCAN": 2.63, "PBEsol": 2.71, "RPBE": 2.43, "optB86b-vdW": 2.66, "HSE06": 2.67}}, "directions": "That barrier is for travel in all three dimensions.", "agreement": "r²SCAN, PBEsol, RPBE and optB86b-vdW put the migration barrier from 2.43 to 2.71 eV, a spread of 11% of r²SCAN's value."}, "rates": {"about": "Each is log₁₀ of a rate in s⁻¹, as ν exp(−E/kT) with that functional's energy. ν is 5.7 THz, the frequency in a sine-shaped well of the limiting hop's r²SCAN height, length and mass. That leaves out the entropy and the number of equivalent hops, which can add two or more decades, and an error of 0.1 eV is 0.75 decades at 400 °C.", "one pair's passages over the highest saddle": {"100 °C": {"r²SCAN": -22.8, "PBEsol": -23.8, "RPBE": -20.1, "optB86b-vdW": -23.1}, "400 °C": {"r²SCAN": -6.9, "PBEsol": -7.5, "RPBE": -5.5, "optB86b-vdW": -7.1}, "800 °C": {"r²SCAN": 0.4, "PBEsol": 0.0, "RPBE": 1.3, "optB86b-vdW": 0.3}}}, "the lowest form, in r²SCAN": {"form": "The guest lies off the sites, 0.8 Å from the nearest. Empty sites: Zr (0.8 Å from the guest), Zr (4.3 Å from the guest).", "guest's nearest atoms' distances, Å": {"N": [1.97, 1.97, 2.08], "Zr": [2.54]}, "guest's Bader charge, e": 0.36, "guest's Bader volume, Å³": 11.5, "guest's moment, μB": 0.0, "relaxation volume, Å³": -3.9, "atoms around the guest (x y z from it, Å)": "N -0.30 -1.87 0.54; N -0.30 0.54 -1.87; N 1.94 0.52 0.52; Zr -0.30 -1.78 -1.79; Zr 2.03 -1.70 0.52; Zr 2.03 0.52 -1.70; N -2.69 0.54 0.54; N -0.30 0.54 2.92; N -0.30 2.92 0.53; Zr -2.54 -1.70 0.51; Zr -2.54 0.52 -1.70; N 2.01 -1.79 -1.79; Zr -0.30 -1.72 2.79; Zr -0.30 2.79 -1.72; Zr 1.99 0.52 2.72; Zr 1.99 2.72 0.52"}, "the highest saddle, in r²SCAN": {"on a hop in which": "an atom of Zr moves 1.73 Å and the guest moves 1.04 Å", "guest's nearest atoms' distances, Å": {"N": [1.96, 1.99, 2.02]}, "guest's Bader charge, e": 0.28, "guest's Bader volume, Å³": 11.5, "guest's moment, μB": 0.0, "relaxation volume, Å³": 1.1, "atoms around the guest (x y z from it, Å)": "N 1.85 0.52 -0.41; N -0.56 -1.87 -0.40; N -0.69 0.54 1.82; Zr 1.78 -1.82 -0.40; Zr 1.69 0.57 1.88; Zr -0.54 -1.80 1.88; N -0.55 0.53 -2.77; Zr -1.88 2.16 0.26; N -2.93 0.45 -0.37; N -0.33 3.04 -0.61; N 1.77 -1.79 1.91; Zr 1.71 0.50 -2.65; Zr -0.53 -1.74 -2.64; Zr 1.75 2.77 -0.36; Zr -2.82 -1.80 -0.40"}, "path": {"about": "Energies here are r²SCAN's with the quicker settings, over form A, which is the lowest with the final ones. These hops can be repeated without end, and each round advances the guest by 1.62 Å along [1 -1 0] on average.", "forms": {"A": {"energy, eV": 0.0, "form": "The guest lies off the sites, 0.8 Å from the nearest. Empty sites: Zr (0.8 Å from the guest), Zr (4.3 Å from the guest)."}, "B": {"energy, eV": 0.02, "form": "The guest lies off the sites, 1.15 Å from the nearest. Empty sites: Zr (1.1 Å from the guest), Zr (2.1 Å from the guest)."}, "C": {"energy, eV": 0.38, "form": "The guest lies off the sites, 0.81 Å from the nearest. Empty sites: Zr (0.8 Å from the guest), Zr (3.2 Å from the guest)."}, "D": {"energy, eV": 2.37, "form": "The guest lies off the sites, 0.87 Å from the nearest. Empty or shared sites: Zr (0.9 Å from the guest), Zr (4.0 Å from the guest), Zr (4.0 Å from the guest). An atom of Zr (2.8 Å from the guest) lies off the sites, 1.98 Å from an atom of N."}}, "hops": [{"from": "B", "to": "C", "in which": "the guest moves 1.32 Å", "top, eV": 0.4}, {"from": "C", "to": "D", "in which": "an atom of Zr moves 1.73 Å and the guest moves 1.04 Å", "top, eV": 2.62}, {"from": "D", "to": "C", "in which": "an atom of Zr moves 1.73 Å and the guest moves 1.04 Å", "top, eV": 2.62}, {"from": "C", "to": "B", "in which": "the guest moves 1.32 Å", "top, eV": 0.4}, {"from": "B", "to": "B", "in which": "the guest moves 0.95 Å", "top, eV": 0.1}]}, "run_times": ["r²SCAN relaxation of the perfect supercell, in our DFT code (128 atoms): 57 s on 16 vCPUs (AMD EPYC).", "r²SCAN single points at the full cutoff, on the fine mesh with a search for lower electronic states, and on the coarse mesh, in our DFT code, 7 runs (127 to 128 atoms): 792 to 3,680 s each on 16 vCPUs (AMD EPYC, Intel Xeon).", "single points in PBEsol, RPBE, optB86b-vdW, in our DFT code, 4 runs (127 to 128 atoms): 121 to 970 s each on 8 vCPUs (AMD EPYC).", "relaxations of a reference crystal or molecule in each functional, in our DFT code, 8 runs (1 to 2 atoms): 6 to 18 s each on 8 vCPUs (AMD EPYC).", "a search for forms and paths with the learned potential PET-OMat-S 1.0, which only proposes structures (127 atoms): 1,486 s on 8 vCPUs (AMD EPYC).", "a stretch of the search for the lowest path, which is many r²SCAN relaxations and elastic bands, in our DFT code, 3 runs (127 atoms): 504 to 3,093 s each on 16 vCPUs (AMD EPYC).", "single points in HSE06, in our DFT code (127 atoms): 63 s on one H200.", "a search for single sites' forms with the learned potential PET-OMat-S 1.0, which only proposes structures, 2 runs (127 to 128 atoms): 81 to 369 s each on 4 vCPUs (AMD EPYC).", "r²SCAN relaxations of one site, in our DFT code, 2 runs (127 to 128 atoms): 60 to 221 s each on 8 vCPUs (AMD EPYC)."]}